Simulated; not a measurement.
{"formula": "K3Ba2RuO6", "space_group": "C2/m", "property": "refractive index and optical absorption", "method": {"name": "r²SCAN by independent particles, moved to HSE06's gap, without excitons, local fields, phonons or spin–orbit coupling", "program": "dft", "known_error": "We have no test on magnets, and in our tests on 54 other crystals with direct gaps over 1.2 eV, it missed the refractive index measured below the gap by 3% on average."}, "notes": ["In a magnet one shift for all transitions is crude, and those within an ion's own shell, which colour many such crystals, are missing.", "The onsets share the error of HSE06's gap. In our one test on a magnet of a 4d or 5d metal HSE06's gap was about 2 eV wider than the measured one, and in 44 magnetic insulators of 3d metals it missed by 0.7 eV on average.", "The remaining notes are on the crystal's structure and ground state.", "r²SCAN can choose the wrong magnetic order, or give one to a crystal that really has none."], "caution": "The crystal's structure or ground state is in some doubt; see the notes after the results.", "structure": {"cell": {"a": 6.32, "b": 11.029, "c": 6.427, "beta": 109.2}, "sites": [["K", "2a", 0, 0, 0], ["K", "4g", 0, 0.3467, 0], ["Ba", "4h", 0, 0.1679, 0.5], ["Ru", "2d", 0, 0.5, 0.5], ["O", "4i", 0.2989, 0, 0.686], ["O", "8j", 0.1933, 0.3705, 0.6925]], "relaxed_in": "r²SCAN", "starting_structure": "a calculated one from the Alexandria database"}, "values": {"refractive_index_at_long_wavelengths": 2.0, "electronic_permittivity": 3.99, "refractive_index_at_589_nm": 2.09, "refractive_index_at_589_nm_by_polarisation": {"nearly perpendicular to the ab plane": 2.03, "at 8° from a": 2.12, "along b": 2.13}, "birefringence_at_long_wavelengths": 0.079, "birefringence_at_589_nm": 0.102, "abbe_number": 12, "onset_of_direct_absorption_at_1_per_μm_eV": 3.04, "onset_above_band_gap_eV": 0.09, "onset_of_direct_absorption_at_10_per_μm_eV": 3.11, "direct_absorption_at_589_nm_per_μm": 0, "efficiency_of_an_ideal_solar_cell_0.5_μm_thick_by_direct_absorption_percent": 2.8}, "ground_state": {"method": "r²SCAN", "program": "dft", "energy_above_hull_meV_per_atom": 36, "magnetic_order": "antiferromagnetic"}, "notes_on_the_results": {"notes": ["Every transition is moved up by 1.28 eV, which makes the least direct gap 2.97 eV, as in HSE06. That is also its band gap, to within 0.02 eV.", "The transition across r²SCAN's least direct gap is forbidden or nearly so: its Kane energy 2|p|²/m is under 0.01 eV. No transition at that point up to 3.0 eV higher has a mean Kane energy of 1 eV.", "The polarisations' onsets lie close together: their spread, from where one reaches 1 per μm to where all do, is 0.03 eV.", "Up to 10 eV, the mean ε₂, smoothed by 0.1 eV, has peaks of 1.6 at 3.2 eV, 3.8 at 4.4 eV, 4.1 at 6.0 eV and 4.3 at 7.5 eV.", "Sunlight (AM1.5G) offers 2.1 mA/cm² above the band gap of 2.95 eV, of which a film 500 nm thick on a mirror, with no reflection at its front, absorbs 1.1. With only the radiative loss of a perfect absorber with that gap, a film's efficiency would be 2.8%.", "The remaining notes are on the crystal's structure and ground state.", "Without a U, the gap in r²SCAN of a compound with moments on an open d shell can be several times too narrow.", "The ground state leaves out spin–orbit coupling, which is strong on Ru, and can change or remove the moments, and with them the order and any gap."]}, "run_times": {"this_property": ["HSE06 single point with band energies (24 atoms, 24 k-points, bands at 6 k-points, spin-polarised): 1.8 min on 16 vCPUs (Intel Xeon).", "r²SCAN single point with independent-particle optics (24 atoms, 96 k-points, 214 bands, k·p interpolation between the k-points, spin-polarised): 3.3 min on 16 vCPUs (Intel Xeon).", "r²SCAN single point with independent-particle optics (24 atoms, 96 k-points, 1 k-point for the optics, 67 empty bands, spin-polarised): 49 s on 16 vCPUs (Intel Xeon).", "Together these used 94 vCPU-minutes."]}}